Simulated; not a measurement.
{"formula": "PbO2", "space_group": "P4_2/mnm", "property": "relaxed structure and ground state", "method": {"name": "r²SCANh", "program": "dft", "in_general": "The crystal is relaxed with density functional theory in a plane-wave PAW code, using r²SCANh, a hybrid of r²SCAN with a tenth of exact exchange, with spin. DFT starts from a learned potential's guess (PET-MAD or PET-OMat) where that lies near the starting structure, and from the starting structure too where the guess goes far. A few collinear magnetic orders are tried wherever a moment survives, and the relaxation keeps the starting symmetry unless such an order lowers it. All this is at 0 K, for perfectly ordered crystals, without zero-point energy, spin–orbit coupling, a Hubbard U or long-range dispersion forces. Here r²SCAN relaxes each crystal first and searches its magnetic orders. r²SCANh then relaxes it again on a coarser k-mesh, and its energy is corrected to the usual mesh by the change that r²SCAN shows between the two. That leaves an error of about 2 meV per atom in an insulator, and up to 20 in a metal. Where both functionals give a crystal no moments and a gap of over 0.15 eV, and r²SCAN shows that the coarser mesh displaces its structure, that is corrected in the same way."}, "structure": {"cell": {"a": 4.959, "c": 3.382}, "sites": [["Pb", "2a", 0, 0, 0], ["O", "4f", 0.3071, 0.3071, 0]], "relaxed_in": "r²SCANh", "starting_structure": "a measured one from the Crystallography Open Database", "before_relaxation": {"space_group": "P4_2/mnm", "cell": {"a": 4.958, "c": 3.388}, "sites": [["Pb", "2a", 0, 0, 0], ["O", "4f", 0.3072, 0.3072, 0]]}}, "values": {"volume_Å3_per_atom": 13.86, "density_g_per_cm3": 9.55, "formation_energy_eV_per_atom": -0.927, "band_gap_eV": 0.0, "magnetic_order": "none"}, "measured": ["Measured at an unlisted temperature: a = 4.958 Å and c = 3.388 Å (Bolzan et al., Acta Crystallographica B, 1997; COD 9014175). The relaxed volume is 0.1% smaller. In the measured cell, the relaxed fractional coordinates put every atom within 0.01 Å of its measured place."], "notes_on_the_results": {"notes": ["Relaxed PbO₂: space group P4_2/mnm, 6 atoms in the primitive cell, 13.86 Å³ per atom, 9.55 g/cm³", "Neighbours: Pb has 6 O (2 at 2.15 and 4 at 2.17 Å) [PbO₆ octahedron, angles 77 to 103°]. O has 3 Pb (1 at 2.15 and 2 at 2.17 Å). The shortest Pb–Pb distance is 3.38 Å.", "Formation energy: −0.927 eV per atom, from fcc Pb (space group Fm-3m) and O₂ molecules.", "Magnetism: no moments.", "r²SCAN had relaxed the crystal to 14.10 Å³ per atom.", "Band gap (r²SCANh): none, or under 0.05 eV. The band edges aren't followed once the gap has closed, so how far the bands overlap or have crossed is unknown."]}, "run_times": {"this_calculation": ["r²SCAN single point, 7 runs (6 atoms): from 4 s (432 k-points) to 12 s (980 k-points) on 4 vCPUs, summing to 43 s.", "r²SCAN relaxation (6 atoms, 192 k-points, 6 steps): 8 s on 4 vCPUs (Intel Xeon Platinum 8375C).", "r²SCANh relaxation (6 atoms, 128 k-points, 7 steps): 28 s on 16 vCPUs (AMD EPYC).", "r²SCAN single point with band energies, 3 runs (6 atoms, 504 k-points): from 8 s (bands at 26 k-points) to 12 s (bands at 250 k-points) on 4 vCPUs (Intel Xeon), summing to 29 s.", "r²SCAN single point with band energies (6 atoms, 504 k-points, bands at 776 k-points): 5 s on 16 vCPUs (AMD EPYC).", "r²SCANh single point (6 atoms, 250 k-points): 9 s on 16 vCPUs (AMD EPYC).", "r²SCANh single point with band energies (6 atoms, 250 k-points, bands at 6 k-points): 10 s on 16 vCPUs (AMD EPYC).", "Together these used 19 vCPU-minutes."]}}